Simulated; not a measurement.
{"formula": "BaBi2O4", "space_group": "R-3m", "property": "Bader charges", "method": {"name": "r²SCAN+rVV10, with Bader's analysis of the density", "program": "our DFT code", "known_error": "In our tests on over 100 crystals, our DFT code's and VASP's mean charges of an element differed by 0.01 e in the median, and by about 0.3 e at most, in perchlorates, where our DFT code's match a calculation with all the electrons."}, "notes": ["A Bader charge is not an oxidation state: in a salt it's usually smaller, and in an alloy it also counts how the atoms share the space.", "Our own script averages the atoms' charges, and gives any maximum of the density on a bond between two like atoms of a non-metal or metalloid to those atoms.", "The values leave out spin–orbit coupling.", "The remaining notes are on the crystal's structure and ground state.", "Without spin–orbit coupling, a wide gap in r²SCAN+rVV10 of an oxide of Bi is typically within about 10% of the measured edge of absorption."], "values": {"mean_charges_e": {"Ba": 1.6, "Bi": 1.75, "O": -1.28}, "mean_basin_volumes_Å3": {"Ba": 23.9, "Bi": 24.9, "O": 17.0}}, "structure": {"cell": {"a": 4.024, "c": 30.299}, "sites": [["Ba", "3a", 0, 0, 0], ["Bi", "6c", 0, 0, 0.2242], ["O", "6c", 0, 0, 0.1093], ["O", "6c", 0, 0, 0.2907]], "relaxed_in": "r²SCAN+rVV10", "starting_structure": "a calculated one from the Alexandria database"}, "ground_state": {"method": "r²SCAN+rVV10", "program": "our DFT code", "energy_above_hull_meV_per_atom": 96, "magnetic_order": "none"}, "notes_on_the_results": {"notes": ["The remaining notes are on the crystal's structure and ground state.", "The crystal lies 96 meV per atom above another structure of this formula, one built by analogy with a form of SrBi₂O₄, in space group C2/m."]}, "run_times": {"this_property": ["Our DFT code, r²SCAN+rVV10 single point with Bader charges (7 atoms, 338 k-points): 15 s on 4 vCPUs (AMD EPYC)."]}}